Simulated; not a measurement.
{"material": "amorphous SiO₂/largely crystalline HfO₂ with an oxide layer of 50% Ca and 50% Mg, at 10.9×10¹⁴ cations/cm²", "family": "thinner and thicker dipole layers between amorphous silica and largely crystalline hafnia", "design": {"dopant": "Ca", "codopant": "Mg", "share": 50, "cations": 12}, "added_cations_1e14_per_cm2": {"Ca": 5.44, "Mg": 5.44}, "method": "Learned potentials made this structure. NEP89 quenched the two films, and PET-MAD relaxed them, and then, with every mass set to 25 u, melted the middle of the stack at 5000 K, held it at 3200 K for 4.5 ps, cooled it to 1400 K in 9 ps and then to 100 K, and relaxed it. r²SCAN at 500 eV (PAW, Γ point, dipole correction) then relaxed it for up to 12 steps, towards 0.12 eV/Å. Atoms tagged 0 stayed where the potentials put them, and those tagged 2 moved as one body. The undoped stacks' and crystalline oxides' values were calculated beforehand in the DFT code, with the same PAW files. A threshold shift is the vacuum step of a blank, which is the same stack with a layer of HfO₂, less this stack's. The blank's layer has as many cations as this one. What HSE06 adds to the blank is taken from a blank with eight. No cell was tested for whether bonds still join the silica to the hafnia.", "check_against_measurements": "At this dose the method failed its check. With La, Al and Y, mean shifts from the blank were 0.37 V off, where predicting no shift gives 0.29, though the three came out in the measured order. From the stack with no layer, which wasn't the check's zero, they were 0.20 V off. The measured values were interpolated or scaled from other doses, and the other elements and quantities are unchecked at this one. No measured shift was compared for Ca. Measured with Mg alone, in other stacks: −0.2 V (Ritzenthaler et al., ICICDT 2015) and −0.5 V (Sato et al., VLSI Symposium 2008), both at unknown doses.", "limits": "There is no silicon channel, gate metal or fixed charge, and the layer was put at the interface by hand. The potentials have no explicit long-range electrostatics. PET-MAD's energies favour large dipoles more than r²SCAN's do, so it probably exaggerates differences between layers. The slab's free faces can set its gap. The melt's height is fixed by an assumed volume for each oxide, which the added thickness mostly repeats.", "note": "This is one small glass. Its step scatters from glass to glass by 0.6 to 1.2 V, depending on the layer, so only the mean of many is a prediction. A state's shares are as the DFT code divides it among the atoms, and another division would give other shares.", "zero_of_the_shifts": "The blank only adds HfO₂ to HfO₂, which should shift nothing, yet its vacuum step lies 0.41 ± 0.05 V from that of the stack with no layer, for an unknown cause. So the zero of these shifts is unsure by about that much, and those from the blank were mostly more negative than the measured ones.", "threshold_shift_of_all_cells_V": {"mean": -1.0, "standard_error": 0.08, "cells": 127, "mean_from_the_stack_with_no_layer": -0.579}, "r2SCAN": {"vacuum_step_hafnia_less_silica_eV": -1.722, "slab_gap_eV": 4.071, "highest_filled_state_shares": {"Si": 0.03, "O": 0.94, "Hf": 0.01, "Ca": 0.01, "Mg": 0.01}, "lowest_empty_state_shares": {"Si": 0.0, "O": 0.5, "Hf": 0.37, "Ca": 0.01, "Mg": 0.12}, "threshold_shift_V": 0.357, "largest_force_left_eV_per_angstrom": 0.18, "dopants": {"Ca": {"effective_coordination_number": 4.82, "oxygen_bond_angstrom": 2.371, "share_of_its_oxygens_on_Si": 0.62, "share_of_its_oxygens_on_Hf": 0.42}, "Mg": {"effective_coordination_number": 3.91, "oxygen_bond_angstrom": 1.995, "share_of_its_oxygens_on_Si": 0.65, "share_of_its_oxygens_on_Hf": 0.43}}, "Si_O_Si_bridges": 40, "oxygens_on_one_Si": 17, "O_O_bonds": 0}, "structure_from_the_learned_potentials": {"cell_angstrom": [10.5, 10.5, 29.0], "elements": "Si O O O O Si Si O O O Si O Si O O Si Si O Si Si O O O O O O O Si O O Si O O O O O O O Si O Si Si O O Si O Si O O O O Si O O O O Si O O O Si O O Si O O Si O O Si Si Si O O O O Hf O O Hf Hf O O O O O Hf O O O O O Hf O O O Hf O O O O O O Hf O O Hf Hf Hf O O O O O Hf O O Hf Hf Hf O O Hf O O Hf O O O O Hf Hf O O Hf O Hf O Hf Hf O Hf Hf O O O Ca Ca O O Mg Mg Ca O Mg Mg Ca O Ca Mg O Ca Mg O O O O O", "tags": "111110100100100011010101010011010011110010011010100100100001111001011011112111211211121112121122212211112122121221111112222221212122112222122222111111111111111111111111", "positions_angstrom": [[0.121, 4.085, 14.32], [7.562, 7.562, 12.873], [0.7, 8.694, 11.446], [5.284, 6.532, 13.801], [7.82, 4.448, 12.418], [1.683, 9.349, 5.778], [9.202, 6.817, 9.502], [3.358, 4.165, 8.374], [4.925, 0.256, 5.536], [6.044, 7.068, 10.9], [9.61, 0.079, 5.962], [5.833, 0.377, 8.003], [3.571, 1.326, 11.238], [0.012, 7.313, 8.654], [5.95, 8.423, 5.206], [5.747, 9.278, 8.272], [8.449, 1.948, 9.872], [3.056, 2.615, 12.062], [7.364, 8.308, 6.05], [6.637, 0.837, 11.812], [2.105, 6.207, 7.622], [0.04, 4.316, 12.594], [8.967, 1.576, 5.784], [9.298, 3.168, 14.666], [4.511, 8.769, 7.327], [7.133, 9.757, 11.558], [7.072, 8.589, 7.634], [4.584, 9.181, 5.733], [9.289, 0.722, 10.36], [2.69, 10.482, 11.62], [1.116, 0.447, 8.083], [2.586, 7.406, 14.107], [8.209, 4.13, 6.475], [3.106, 8.949, 5.055], [10.176, 8.406, 15.935], [4.053, 6.254, 9.57], [6.936, 1.828, 10.53], [8.47, 8.065, 10.32], [8.014, 2.541, 6.707], [8.266, 6.064, 8.375], [6.496, 7.655, 14.168], [0.682, 6.831, 7.25], [0.907, 7.991, 6.172], [1.526, 3.265, 14.554], [7.179, 8.134, 11.363], [1.533, 2.036, 8.068], [9.783, 9.773, 15.088], [8.243, 2.182, 8.278], [1.684, 5.157, 10.131], [2.145, 10.183, 7.09], [6.48, 2.259, 6.299], [1.877, 9.41, 10.631], [10.131, 0.107, 7.52], [10.202, 5.732, 6.594], [7.356, 1.381, 13.102], [7.892, 6.78, 5.881], [8.597, 5.654, 6.825], [3.987, 2.076, 7.108], [8.492, 9.428, 5.643], [9.478, 5.878, 10.821], [4.3, 7.699, 10.323], [2.879, 8.44, 9.85], [9.17, 3.328, 10.427], [5.31, 1.259, 6.74], [0.48, 10.253, 5.084], [3.566, 1.788, 9.68], [3.064, 2.584, 8.306], [1.224, 10.405, 9.56], [5.304, 8.94, 9.76], [2.675, 5.5, 8.941], [3.721, 6.672, 13.225], [9.191, 4.446, 11.558], [0.24, 2.858, 16.941], [5.509, 3.284, 14.566], [1.963, 9.348, 22.131], [9.022, 0.75, 18.034], [1.94, 1.793, 16.14], [5.451, 4.311, 17.929], [8.961, 9.348, 22.13], [2.108, 1.365, 19.837], [1.893, 6.878, 19.762], [3.713, 9.022, 23.944], [8.387, 10.493, 15.587], [3.476, 5.344, 20.298], [0.218, 0.518, 20.192], [1.958, 1.376, 21.93], [9.065, 1.793, 16.328], [1.653, 3.195, 19.286], [3.576, 7.898, 19.765], [5.462, 4.097, 22.13], [7.275, 0.076, 20.348], [8.963, 4.1, 22.133], [5.518, 0.887, 19.558], [2.192, 0.55, 17.926], [3.712, 1.329, 23.884], [0.211, 6.581, 23.894], [3.714, 10.461, 22.413], [7.46, 2.992, 16.78], [7.212, 6.58, 23.889], [1.963, 4.1, 22.128], [0.18, 7.957, 20.084], [3.925, 8.918, 16.412], [4.021, 2.401, 19.606], [5.339, 2.79, 16.483], [0.215, 3.77, 23.943], [5.484, 9.358, 18.847], [5.462, 7.876, 23.52], [0.211, 10.463, 22.414], [7.394, 4.153, 18.677], [7.211, 3.77, 23.945], [0.318, 0.512, 15.6], [0.211, 9.024, 23.943], [8.96, 1.376, 21.933], [6.903, 2.466, 19.606], [3.517, 4.127, 18.777], [3.33, 3.187, 16.853], [1.766, 8.174, 18.072], [8.767, 1.41, 19.864], [9.082, 6.787, 19.788], [8.961, 7.876, 23.52], [8.963, 6.628, 21.936], [3.713, 6.58, 23.892], [5.461, 2.625, 23.519], [5.46, 1.375, 21.933], [0.212, 1.33, 23.886], [0.232, 4.301, 18.378], [7.21, 9.021, 23.944], [1.917, 5.514, 18.055], [5.46, 6.623, 21.936], [9.051, 5.509, 17.947], [8.962, 2.625, 23.519], [1.961, 7.877, 23.523], [5.82, 9.093, 14.295], [0.192, 5.411, 20.183], [0.212, 5.215, 22.421], [5.463, 9.347, 22.128], [3.713, 5.214, 22.418], [7.213, 1.329, 23.89], [3.447, 9.304, 18.225], [7.212, 5.212, 22.418], [1.961, 6.628, 21.939], [1.962, 2.625, 23.516], [7.213, 10.463, 22.416], [3.712, 3.771, 23.943], [9.222, 3.274, 19.261], [4.998, 0.854, 11.891], [6.339, 9.43, 16.597], [5.741, 5.071, 11.775], [3.408, 5.122, 12.832], [7.362, 5.531, 20.158], [5.359, 8.023, 20.363], [8.781, 7.09, 16.642], [1.784, 7.028, 16.172], [5.472, 1.068, 17.488], [7.428, 3.114, 13.846], [1.966, 4.207, 11.719], [10.388, 9.421, 18.319], [3.647, 0.043, 20.25], [0.224, 7.354, 13.182], [3.565, 3.081, 13.893], [0.157, 5.592, 14.925], [3.744, 9.715, 14.107], [9.556, 9.849, 11.584], [3.88, 7.671, 11.947], [9.847, 9.442, 13.531], [8.499, 8.042, 18.391], [7.238, 7.309, 15.551], [3.388, 1.308, 14.933]]}, "structure_after_r2SCAN": {"cell_angstrom": [10.5, 10.5, 29.0], "elements": "Si O O O O Si Si O O O Si O Si O O Si Si O Si Si O O O O O O O Si O O Si O O O O O O O Si O Si Si O O Si O Si O O O O Si O O O O Si O O O Si O O Si O O Si O O Si Si Si O O O O Hf O O Hf Hf O O O O O Hf O O O O O Hf O O O Hf O O O O O O Hf O O Hf Hf Hf O O O O O Hf O O Hf Hf Hf O O Hf O O Hf O O O O Hf Hf O O Hf O Hf O Hf Hf O Hf Hf O O O Ca Ca O O Mg Mg Ca O Mg Mg Ca O Ca Mg O Ca Mg O O O O O", "tags": "111110100100100011010101010011010011110010011010100100100001111001011011112111211211121112121122212211112122121221111112222221212122112222122222111111111111111111111111", "positions_angstrom": [[-0.052, 4.133, 14.223], [7.518, 7.569, 12.801], [0.795, 8.523, 11.294], [5.202, 6.46, 13.678], [7.65, 4.523, 12.27], [1.683, 9.349, 5.778], [9.17, 6.883, 9.471], [3.358, 4.165, 8.374], [4.925, 0.256, 5.536], [6.056, 7.074, 10.812], [9.61, 0.079, 5.962], [5.833, 0.377, 8.003], [3.496, 1.293, 11.192], [0.012, 7.313, 8.654], [5.95, 8.423, 5.206], [5.747, 9.278, 8.272], [8.441, 1.997, 9.874], [2.77, 2.505, 11.948], [7.364, 8.308, 6.05], [6.584, 0.889, 11.849], [2.105, 6.207, 7.622], [-0.099, 4.493, 12.54], [8.967, 1.576, 5.784], [9.142, 3.195, 14.434], [4.511, 8.769, 7.327], [6.999, 9.806, 11.561], [7.072, 8.589, 7.634], [4.584, 9.181, 5.733], [9.328, 0.808, 10.345], [2.765, 10.354, 11.522], [1.116, 0.447, 8.083], [2.42, 7.159, 13.843], [8.209, 4.13, 6.475], [3.106, 8.949, 5.055], [10.19, 8.347, 15.512], [4.09, 6.175, 9.594], [6.945, 1.87, 10.565], [8.454, 8.172, 10.268], [8.014, 2.541, 6.707], [8.266, 6.064, 8.375], [6.421, 7.547, 14.065], [0.682, 6.831, 7.25], [0.907, 7.991, 6.172], [1.378, 3.345, 14.349], [7.143, 8.196, 11.329], [1.533, 2.036, 8.068], [9.741, 9.727, 14.733], [8.243, 2.182, 8.278], [1.624, 5.18, 10.074], [2.145, 10.183, 7.09], [6.48, 2.259, 6.299], [1.957, 9.289, 10.525], [10.131, 0.107, 7.52], [10.202, 5.732, 6.594], [7.208, 1.468, 13.178], [7.892, 6.78, 5.881], [8.597, 5.654, 6.825], [3.987, 2.076, 7.108], [8.492, 9.428, 5.643], [9.399, 5.974, 10.801], [4.368, 7.668, 10.273], [2.95, 8.36, 9.696], [9.138, 3.409, 10.383], [5.31, 1.259, 6.74], [0.48, 10.253, 5.084], [3.596, 1.77, 9.645], [3.064, 2.584, 8.306], [1.216, 10.34, 9.546], [5.314, 8.972, 9.76], [2.675, 5.5, 8.941], [3.676, 6.567, 13.041], [9.059, 4.542, 11.498], [0.027, 2.779, 16.649], [5.286, 3.383, 14.318], [1.739, 9.392, 21.781], [8.762, 0.729, 17.691], [1.772, 1.792, 15.857], [5.252, 4.268, 17.593], [8.737, 9.392, 21.78], [1.903, 1.39, 19.495], [1.676, 6.914, 19.438], [3.489, 9.066, 23.594], [8.333, 10.332, 15.304], [3.28, 5.392, 19.969], [0.005, 0.536, 19.844], [1.735, 1.42, 21.58], [8.859, 1.712, 15.952], [1.462, 3.222, 18.974], [3.366, 7.934, 19.458], [5.238, 4.141, 21.78], [7.069, 0.097, 20.006], [8.739, 4.144, 21.783], [5.314, 0.915, 19.239], [2.014, 0.574, 17.595], [3.488, 1.373, 23.534], [-0.013, 6.626, 23.544], [3.49, 10.505, 22.063], [7.232, 2.91, 16.386], [6.988, 6.624, 23.539], [1.739, 4.144, 21.778], [-0.075, 7.967, 19.756], [3.564, 8.761, 16.088], [3.812, 2.429, 19.307], [5.081, 2.716, 16.165], [-0.009, 3.814, 23.593], [5.312, 9.317, 18.543], [5.238, 7.92, 23.17], [-0.013, 10.507, 22.064], [7.203, 4.154, 18.288], [6.987, 3.814, 23.595], [0.209, 0.51, 15.228], [-0.013, 9.068, 23.593], [8.736, 1.42, 21.583], [6.708, 2.479, 19.239], [3.338, 4.153, 18.467], [3.1, 3.22, 16.582], [1.557, 8.25, 17.83], [8.563, 1.435, 19.513], [8.864, 6.778, 19.401], [8.737, 7.92, 23.17], [8.739, 6.672, 21.586], [3.49, 6.624, 23.542], [5.238, 2.669, 23.169], [5.236, 1.419, 21.583], [-0.012, 1.374, 23.536], [0.053, 4.291, 18.022], [6.986, 9.066, 23.594], [1.73, 5.546, 17.747], [5.236, 6.667, 21.586], [8.861, 5.457, 17.62], [8.738, 2.669, 23.169], [1.737, 7.921, 23.174], [5.785, 8.99, 14.304], [-0.028, 5.428, 19.826], [-0.012, 5.259, 22.071], [5.239, 9.391, 21.778], [3.489, 5.258, 22.068], [6.989, 1.373, 23.54], [3.285, 9.324, 17.897], [6.989, 5.256, 22.068], [1.737, 6.672, 21.589], [1.738, 2.669, 23.166], [6.989, 10.507, 22.066], [3.488, 3.815, 23.594], [9.034, 3.276, 18.921], [4.936, 0.997, 11.897], [6.589, 9.203, 16.569], [5.59, 4.954, 11.366], [3.418, 5.032, 12.54], [7.144, 5.535, 19.784], [5.146, 8.023, 20.044], [8.909, 6.853, 16.149], [1.796, 7.121, 15.957], [5.211, 1.003, 17.205], [7.215, 3.283, 13.769], [1.79, 4.168, 11.631], [10.183, 9.427, 17.996], [3.44, 0.069, 19.909], [0.135, 7.281, 13.016], [3.428, 3.137, 13.67], [-0.115, 5.573, 14.973], [3.77, 9.709, 13.956], [9.713, 9.754, 11.255], [3.891, 7.692, 11.87], [9.79, 9.426, 13.179], [8.366, 8.008, 17.923], [7.187, 7.089, 15.39], [3.349, 1.358, 14.766]]}, "run_times": ["melt and quench of 2 cells with the learned potential PET-MAD, 64 runs (168 atoms): 3,122 to 6,261 s each on 4 vCPUs (AMD EPYC, Intel Xeon).", "r²SCAN relaxation, 127 runs (168 atoms): 114 to 1,164 s each on 16 vCPUs (AMD EPYC, Intel Xeon).", "HSE06 single point, 4 runs (168 atoms): 612 to 856 s each on 16 vCPUs (AMD EPYC, Intel Xeon)."]}